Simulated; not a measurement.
{"formula": "CrAu8Zn2", "space_group": "C2/m", "property": "magnetic ground state among collinear orders", "method": {"name": "r²SCAN", "program": "dft", "known_error": "On metals of V to Ni other than oxides and halides in our tests, it told rightly whether a magnet has a net moment or is an antiferromagnet in 82 of 96, made strong magnets' net moments 14% too large on average, and gave moments to 13 of 22 that have no magnetic order. Its competing phases and elements may have used any of our builds. Put on one zero, their energies agreed within 0.13 meV per atom in nine of ten, but about one magnetic run in fifty ended in another state."}, "notes": ["The moments are spins alone, and a site's is that within a sphere whose radius is about 0.4 of its atom's shortest bond.", "The values with spin–orbit coupling rest on a further run, with no atom moved and the spins started along c. All the others leave it out.", "The polarisation is averaged over about 0.1 eV.", "Moments that are too large can reverse the polarisation's sign, as they do in iron.", "r²SCAN puts the magnetic metals Cr, Fe and Co too low in energy beside many of their compounds, so one that has been made can seem unstable, most of all where that element is among its competing phases.", "In our tests r²SCAN made most magnetic metals' net moments too large, a few by over half. A weak moment can be several times too large, and even a large one may not be real."], "caution": "Some of these results are doubtful; see the notes after them.", "structure": {"cell": {"a": 14.447, "b": 4.075, "c": 6.597, "beta": 108.91}, "sites": [["Cr", "2a", 0, 0, 0], ["Au", "4i", 0.1033, 0, 0.4593], ["Au", "4i", 0.178, 0, 0.9196], ["Au", "4i", 0.354, 0, 0.7947], ["Au", "4i", 0.4584, 0, 0.2691], ["Zn", "4i", 0.2794, 0, 0.3469]], "relaxed_in": "r²SCAN", "starting_structure": "a calculated one from the Alexandria database"}, "values": {"magnetic_order": "ferromagnetic", "kind_of_order_is_decided_in_this_method": false, "net_moment_μB_per_formula_unit": 4.08, "magnetisation_T": 0.26, "site_moments_μB": {"Cr": 3.77}, "spin_polarisation_at_fermi_level_percent": 23, "with_spin_orbit": {"sizes_of_spin_moments_μB": {"Cr": 3.74}, "net_spin_moment_μB_per_formula_unit": 3.98}, "without_it_on_the_same_k_points": {"sizes_of_spin_moments_μB": {"Cr": 3.76}, "net_spin_moment_μB_per_formula_unit": 4.02}, "list_of_orders": [{"order": "spins opposed in none of the Cr–Cr pairs at 4.08 Å, none at 6.55 Å and all at 7.52 Å", "energy_meV_per_magnetic_atom": -18.2}, {"order": "parallel spins", "energy_meV_per_magnetic_atom": 0}, {"order": "spins opposed in none of the Cr–Cr pairs at 4.08 Å, all at 6.55 Å and all at 7.52 Å", "energy_meV_per_magnetic_atom": 3.1}, {"order": "spins opposed in none of the Cr–Cr pairs at 4.08 Å, all at 6.55 Å and none at 7.52 Å", "energy_meV_per_magnetic_atom": 19.0}, {"order": "spins opposed in all of the Cr–Cr pairs at 4.08 Å, none at 6.55 Å and half at 7.52 Å", "energy_meV_per_magnetic_atom": 33}]}, "ground_state": {"method": "r²SCAN", "program": "dft", "energy_above_hull_meV_per_atom": 14}, "notes_on_the_results": {"notes": ["By their coarse meshes of k-points, the list's energies can be several meV off.", "The magnetic order is undecided, since the lowest states are too close to rank with confidence. One of them has opposed spins and no net moment, and the values are for another.", "No state is clearly lower than this one, of those found from six collinear starts. The list's distances and energies, per Cr, are from rougher runs with fewer k-points, on the structure relaxed from parallel spins. With the two compared states relaxed and with the full k-points, the best other state lies 0.2 meV per Cr lower. That is so slight that parallel spins are shown by convention. The list leaves out further states, from +45 up."]}}